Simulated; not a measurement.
{"formula": "Sc3Pt4Zn4", "space_group": "Immm", "property": "Bader charges", "method": {"name": "r²SCAN, with Bader's analysis of the density", "program": "our DFT code", "known_error": "In our tests on over 100 crystals, our DFT code's and VASP's mean charges of an element differed by 0.01 e in the median, and by about 0.3 e at most, in perchlorates, where our DFT code's match a calculation with all the electrons."}, "notes": ["Sites are numbered by element in the order of the structure's list, and are given only where an element's atoms differ by 0.05 e or more.", "A Bader charge is not an oxidation state: in a salt it's usually smaller, and in an alloy it also counts how the atoms share the space.", "Our own script averages the atoms' charges, and gives any maximum of the density on a bond between two like atoms of a non-metal or metalloid to those atoms.", "Electrons between the atoms, as in an electride, count as an atom's unless the density has a maximum there.", "The values leave out spin–orbit coupling."], "values": {"mean_charges_e": {"Sc": 1.7, "Pt": -1.56, "Zn": 0.28}, "charges_of_unlike_sites_e": {"Pt1": -1.69, "Pt2": -1.43}, "mean_basin_volumes_Å3": {"Sc": 11.1, "Pt": 25.5, "Zn": 13.7}}, "structure": {"cell": {"a": 3.666, "b": 7.468, "c": 13.9}, "sites": [["Sc", "2a", 0, 0, 0], ["Sc", "4j", 0.5, 0, 0.3823], ["Pt", "4h", 0, 0.1936, 0.5], ["Pt", "4i", 0, 0, 0.2294], ["Zn", "8l", 0, 0.2973, 0.3288]], "relaxed_in": "r²SCAN", "starting_structure": "a calculated one from the Alexandria database"}, "ground_state": {"method": "r²SCAN", "program": "our DFT code", "energy_above_hull_meV_per_atom": 92, "magnetic_order": "none"}, "run_times": {"this_property": ["Our DFT code, r²SCAN single point with Bader charges (11 atoms, 540 k-points): 24 s on 16 vCPUs (Intel Xeon)."]}}